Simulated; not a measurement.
{"formula": "Hg4MnTe5", "space_group": "I-4", "property": "Bader charges", "method": {"name": "r²SCAN+rVV10, with Bader's analysis of the density", "program": "our DFT code", "known_error": "In our tests on over 100 crystals, our DFT code's and VASP's mean charges of an element differed by 0.01 e in the median, and by about 0.3 e at most, in perchlorates, where our DFT code's match a calculation with all the electrons."}, "notes": ["Sites are numbered by element in the order of the structure's list, and are given only where an element's atoms differ by 0.05 e or more.", "A Bader charge is not an oxidation state: in a salt it's usually smaller, and in an alloy it also counts how the atoms share the space.", "Our own script averages the atoms' charges, and gives any maximum of the density on a bond between two like atoms of a non-metal or metalloid to those atoms.", "The values leave out spin–orbit coupling.", "The remaining notes are on the crystal's structure and ground state.", "The ground state's band edges weren't searched for again with spin–orbit coupling, so its gap with that may be too wide. The ground state's two gaps alone don't show whether spin–orbit coupling has inverted the bands.", "r²SCAN+rVV10 can choose the wrong magnetic order, or give one to a crystal that really has none."], "caution": "The crystal's structure or ground state is in some doubt; see the notes after the results.", "values": {"mean_charges_e": {"Hg": 0.17, "Mn": 0.95, "Te": -0.33}, "charges_of_unlike_sites_e": {"Te1": -0.17, "Te2": -0.37}, "mean_basin_volumes_Å3": {"Hg": 29.7, "Mn": 17.5, "Te": 40.5}}, "structure": {"cell": {"a": 10.235, "c": 6.471}, "sites": [["Hg", "8g", 0.0994, 0.2975, 0.5013], ["Mn", "2a", 0, 0, 0], ["Te", "2c", 0, 0.5, 0.25], ["Te", "8g", 0.0969, 0.8056, 0.7599]], "relaxed_in": "r²SCAN+rVV10", "starting_structure": "a calculated one, made by putting other elements into a structure from the Materials Project or the Crystallography Open Database and relaxing it with the learned potential PET-OMat"}, "ground_state": {"method": "r²SCAN+rVV10", "program": "our DFT code", "energy_above_hull_meV_per_atom": 9, "magnetic_order": "antiferromagnetic"}, "notes_on_the_results": {"notes": ["The remaining notes are on the crystal's structure and ground state.", "Calculated moments can open a gap as narrow as this crystal's in one that is really a metal, as r²SCAN's do in TaSe₂, though a real gap may also be wider."]}, "run_times": {"this_property": ["Our DFT code, r²SCAN+rVV10 single point with Bader charges (20 atoms, 128 k-points, spin-polarised): 56 s on 16 vCPUs (AMD EPYC)."]}}